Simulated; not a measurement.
{"formula": "SrPdAu11", "space_group": "C2/m", "property": "plasma frequency and Fermi velocity", "method": {"name": "r²SCAN", "program": "The DFT code and BoltzTraP2 26.3.1", "known_error": "In our tests on 28 metals, its plasma frequencies missed the measured ones by 13% in the median and were mostly too high, most of all in the magnets Fe and FeSn, at 1.7 and 2.6 times the measured."}, "notes": ["BoltzTraP2 interpolated the bands from 1845 irreducible k-points. The sums over the Fermi surface are at 300 K, without spin–orbit coupling. The plasma frequency is Drude's, unscreened. All electrons are taken to have one mean free path λ, which isn't calculated. Correlations that make electrons heavier are left out."], "structure": {"cell": {"a": 5.682, "b": 13.343, "c": 7.106, "beta": 112.26}, "sites": [["Sr", "2a", 0, 0, 0], ["Pd", "2c", 0, 0, 0.5], ["Au", "2d", 0, 0.5, 0.5], ["Au", "4e", 0.25, 0.25, 0], ["Au", "8j", 0.1103, 0.392, 0.2183], ["Au", "8j", 0.1571, 0.1722, 0.3523]], "relaxed_in": "r²SCAN", "starting_structure": "a calculated one from the Alexandria database"}, "values": {"plasma_frequency_eV": 5.0, "rms_fermi_velocity_1e5_m_per_s": 8.44, "resistivity_times_mean_free_path_1e-16_ohm_m2": 17.6, "lowest_plasma_frequency_eV": 4.11, "highest_plasma_frequency_eV": 5.41, "resistivity_times_mean_free_path_along_best_axis_1e-16_ohm_m2": 15.5, "resistivity_times_mean_free_path_along_worst_axis_1e-16_ohm_m2": 23.7}, "ground_state": {"method": "r²SCAN", "program": "dft", "energy_above_hull_meV_per_atom": 12, "magnetic_order": "none"}, "notes_on_the_results": {"notes": ["The plasma frequency is 5.41 eV at 8° from the normal to the ab plane, 5.37 along b and 4.11 at 8° from a, with a root mean square of 5.00. On their own k-mesh, these sums have 0.26 states per eV and atom at the Fermi level.", "The resistivity times λ is 15.5 × 10⁻¹⁶ Ω m² along b, 15.6 at 8° from the normal to the ab plane and 23.7 at 8° from a, with a harmonic mean of 17.6."]}, "run_times": {"this_property": ["r²SCAN single point with band energies, 9 runs (13 atoms, 240 k-points): from 15 s (bands at 114 k-points) to 70 s (bands at 320 k-points) on 16 vCPUs, summing to 5.5 min.", "BoltzTraP2, band interpolation and Boltzmann transport, 4 runs (13 atoms, 5 bands): from 6 s (114 irreducible k-points) to 19 s (1,845 irreducible k-points) on 4 vCPUs (AMD EPYC), summing to 41 s.", "Together these used 90 vCPU-minutes."]}}